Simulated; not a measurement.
{"formula": "K2CdTl3", "space_group": "Cm", "property": "electric field gradients and quadrupole couplings", "method": {"name": "r²SCAN", "program": "dft", "known_error": "In our tests on 74 crystals, 83 quadrupole couplings of various elements lay typically 10% from the measured ones, and within 25% four times in five, though small ones can be far off."}, "notes": ["The gradients are for atoms at rest. Vzz is the tensor's principal value of largest size. A coupling is the size of eQVzz/h, for the isotope's tabulated quadrupole moment Q (Stone, IAEA, INDC(NDS)-0833, 2021). A site's number counts its element's sites in the structure's order.", "Spin–orbit coupling is left out, which can move the gradients at and beside Tl. In our tests it moved some heavy elements' by next to nothing, and Bi's in Bi₂Se₃ by over half.", "We haven't compared a gradient at Tl1, Tl2 and Tl3 with measurement, so the known error doesn't cover it."], "caution": "Some of these results are doubtful; see the notes after them.", "values": {"sites": {"K1": {"Vzz_1e21_V_per_m2": 0.51, "asymmetry": 0.05, "Vzz_axis": "at 62° to its shortest bond (to Tl)", "isotope": "39K", "quadrupole_coupling_size_MHz": 0.749, "highest_NQR_line_MHz": 0.375}, "K2": {"Vzz_1e21_V_per_m2": 0.56, "asymmetry": 0.44, "Vzz_axis": "at 56° to its shortest bond (to Cd)", "isotope": "39K", "quadrupole_coupling_size_MHz": 0.818, "highest_NQR_line_MHz": 0.422}, "Cd": {"Vzz_1e21_V_per_m2": 4.84, "asymmetry": 0.01}, "Tl1": {"Vzz_1e21_V_per_m2": 17.2, "asymmetry": 0.43}, "Tl2": {"Vzz_1e21_V_per_m2": 2.82, "asymmetry": 0.43}, "Tl3": {"Vzz_1e21_V_per_m2": 11.9, "asymmetry": 0.85}}}, "structure": {"cell": {"a": 12.237, "b": 5.226, "c": 8.591, "beta": 132.86}, "sites": [["K", "2a", 0, 0, 0], ["K", "2a", 0.125, 0, 0.6216], ["Cd", "2a", 0.403, 0, 0.5835], ["Tl", "2a", 0.3987, 0, 0.2142], ["Tl", "2a", 0.715, 0, 0.0277], ["Tl", "2a", 0.732, 0, 0.4084]], "relaxed_in": "r²SCAN", "starting_structure": "a calculated one from the Alexandria database"}, "ground_state": {"method": "r²SCAN", "program": "dft", "energy_above_hull_meV_per_atom": 7, "magnetic_order": "none"}, "notes_on_the_results": {"notes": ["At Cd, Tl1, Tl2 and Tl3, a coarser mesh of k-points may change the gradient by up to a quarter, or by 0.04 × 10²¹ V/m² where it is small.", "Where the asymmetry is near 1, Vzz's sign and axis say little."]}, "run_times": {"this_property": ["r²SCAN single point with electric field gradients, 2 runs (6 atoms): 15 s (1,008 k-points) and 43 s (2,048 k-points) on 16 vCPUs."]}}